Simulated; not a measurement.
{"formula": "Cs3V2Br9", "space_group": "P6_3/mmc", "property": "orbital make-up of the electronic states", "method": {"name": "r²SCAN+U+rVV10 (U = 1 eV on V), with Löwdin's projections of the states", "program": "our DFT code", "known_error": "In our tests on eleven compounds of Cr to Ni, VASP's U, which acts on other orbitals than our DFT code's, gave the d states 1 to 9 points more of the valence edge, in one made the lowest empty state another band's, and moved the d states' centre up by up to 0.4 eV and the anion's p down by up to 0.6 in the five where those were compared, while another choice of orbitals often changes a share by 10 to 60% of itself."}, "notes": ["Our DFT code projects the states on free atoms' orbitals, made orthogonal by Löwdin's method, and our own script averages over energy, so counts and shares are approximate.", "A shell's centre is the mean energy of the middle 80% of its filled states, over all its element's atoms, and its marks are the means around their 10% and 90% points. Its count includes its share of the bonds, so a formally empty shell has one too.", "Energies are from the valence-band top, and states are counted down to −17 eV. A shell may have gaps between its marks, so its centre is a mean and needn't be a level. Weight in a distant band can pull a mark far out, and the centre too.", "The U lowers the filled states of the shell that it acts on and raises the empty ones, so these figures depend on its size.", "The shares of the highest filled and the lowest empty state are means over any states that are degenerate with them. Those within 0.3 eV can differ, since a flatter band nearby can outweigh that state.", "The rest of the states lies in shells that aren't named, such as most elements' outer s, or in no orbital, as between the atoms. Most metals' empty p shells aren't projected on, so their neighbours' counts and shares take in part of that weight.", "The empty d shell of Cs isn't projected on, so the other atoms' shares take in part of that weight.", "These states are calculated without spin–orbit coupling, which would split Br 4p and Cs 5p.", "The remaining notes are on the crystal's structure and ground state.", "In our tests on five chlorides and bromides, the gap in r²SCAN with a U was up to 1.5 eV too narrow.", "r²SCAN+U+rVV10 can choose the wrong magnetic order, or give one to a crystal that really has none."], "caution": "The crystal's structure or ground state is in some doubt; see the notes after the results.", "values": {"filled_shells": {"Cs 5p": {"electrons_per_atom": 6.0, "centre_eV": -7.03, "lower_mark_eV": -7.1, "upper_mark_eV": -6.9}, "V 3d": {"electrons_per_atom": 3.5, "centre_eV": -1.79, "lower_mark_eV": -3.9, "upper_mark_eV": -0.2}, "Br 4p": {"electrons_per_atom": 5.5, "centre_eV": -1.98, "lower_mark_eV": -3.5, "upper_mark_eV": -0.8}}, "shares_within_0.3_eV_of_the_valence_band_top_percent": {"V 3d": 56, "Br 4p": 42, "the rest": 2}, "shares_within_0.3_eV_of_the_conduction_band_bottom_percent": {"V 3d": 79, "Br 4p": 20, "the rest": 2}, "shares_of_the_highest_filled_state_percent": {"V 3d": 55, "Br 4p": 44, "the rest": 1}, "shares_of_the_lowest_empty_state_percent": {"V 3d": 82, "Br 4p": 14, "the rest": 3}, "other_spins_edge_below_the_valence_band_top_eV": 0.46, "other_spins_edge_above_the_conduction_band_bottom_eV": 1.13, "top_and_bottom_have_opposite_spins": false}, "structure": {"cell": {"a": 7.525, "c": 18.605}, "sites": [["Cs", "2b", 0, 0, 0.25], ["Cs", "4f", "1/3", "2/3", 0.0784], ["V", "4f", "1/3", "2/3", 0.6571], ["Br", "6h", 0.511, 0.022, 0.25], ["Br", "12k", 0.1718, 0.3436, 0.5882]], "relaxed_in": "r²SCAN+U+rVV10 (U = 1 eV on V)", "starting_structure": "a guess, made by putting other elements into another crystal's structure, and relaxing or resizing it with learned potentials"}, "ground_state": {"method": "r²SCAN+U+rVV10", "program": "our DFT code", "energy_above_hull_meV_per_atom": 0, "magnetic_order": "ferromagnetic", "kind_of_order_is_decided_in_this_method": false}, "notes_on_the_results": {"notes": ["The highest energy at which Cs 5p holds most of the states is −6.91 eV, and the next band begins 2.35 eV above that.", "The remaining notes are on the crystal's structure and ground state.", "The magnetic order is undecided, since the lowest states are too close to rank with confidence.", "The gap depends on the order: in r²SCAN+U+rVV10 and on the same k-points, another state, with opposed spins and no net moment, has a gap that is 0.17 eV wider.", "The electrons with a U may settle in several states, and this is the lowest that a search found in this cell."]}, "run_times": {"this_property": ["Our DFT code, r²SCAN+U+rVV10 single point with density of states (28 atoms, 48 k-points, 243-point k-mesh for the density of states, spin-polarised): 60 s on 16 vCPUs (AMD EPYC)."]}}